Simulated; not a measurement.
{"formula": "Nb4AlGeC2", "space_group": "P-6m2", "property": "Bader charges", "method": {"name": "r²SCAN, with Bader's analysis of the density", "program": "our DFT code", "known_error": "In our tests on over 100 crystals, our DFT code's and VASP's mean charges of an element differed by 0.01 e in the median, and by about 0.3 e at most, in perchlorates, where our DFT code's match a calculation with all the electrons."}, "notes": ["Sites are numbered by element in the order of the structure's list, and are given only where an element's atoms differ by 0.05 e or more.", "A Bader charge is not an oxidation state: in a salt it's usually smaller, and in an alloy it also counts how the atoms share the space.", "Our own script averages the atoms' charges, and gives any maximum of the density on a bond between two like atoms of a non-metal or metalloid to those atoms.", "Electrons between the atoms, as in an electride, count as an atom's unless the density has a maximum there."], "values": {"mean_charges_e": {"Nb": 1.22, "Al": -0.29, "Ge": -0.89, "C": -1.85}, "charges_of_unlike_sites_e": {"Nb1": 1.36, "Nb2": 1.08}, "mean_basin_volumes_Å3": {"Nb": 13.9, "Al": 18.5, "Ge": 19.2, "C": 11.3}}, "structure": {"cell": {"a": 3.179, "c": 13.22}, "sites": [["Nb", "2g", 0, 0, 0.3489], ["Nb", "2h", "1/3", "2/3", 0.1663], ["Al", "1a", 0, 0, 0], ["Ge", "1d", "1/3", "2/3", 0.5], ["C", "2i", "2/3", "1/3", 0.2568]], "relaxed_in": "r²SCAN", "starting_structure": "a calculated one from the Open Quantum Materials Database"}, "ground_state": {"method": "r²SCAN", "program": "our DFT code", "energy_above_hull_meV_per_atom": 46, "magnetic_order": "none"}, "run_times": {"this_property": ["Our DFT code, r²SCAN single point with Bader charges (8 atoms, 1,024 k-points): 28 s on 4 vCPUs (AMD EPYC)."]}}